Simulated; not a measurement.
{"formula": "InAlN2", "space_group": "Pmc2_1", "property": "point defect", "of": {"defect": "Mn on In's site"}, "method": {"name": "r²SCAN supercell at one k-point, searched from several starting structures in PBEsol, corrected for its size, and set against HSE06's band edges", "program": "VASP 6.6.1, with our DFT code for the band edges and the permittivity, and pydefect 0.10.1 for the correction", "known_error": "Twenty-nine levels of Ti to Cu, nearly all in tetrahedral semiconductors, were 0.2 eV from measured ones on average, but both in gaps of over 3.5 eV were 0.8 too high; formation energies were 0.5 eV off for Schottky and Frenkel pairs, nearly all in halides, and a like calculation of neutral oxygen vacancies was 0.8 eV off."}, "notes": ["Charges from +4 to −2 were calculated, in a supercell of 64 atoms whose images lie 10.3 Å apart. There, at one mean-value k-point, away from Γ, VASP relaxed 37 defect structures with PBEsol, and then, with r²SCAN, the best at each charge that the defect held. A relaxation stops, often at its first step in the second functional, once it is predicted to gain under 4 meV more in the first or 8 meV in the second, and that gain is counted. One that runs out of steps may have up to 50 meV left. The size correction (after Kumagai and Oba) uses a static permittivity of 9.6 to 11.0 by axis.", "Where Mn has a partly filled d or f shell, its levels are less sure, since r²SCAN misplaces such a shell.", "The remaining notes are on the crystal's structure and ground state.", "The gap in r²SCAN is typically 20 to 30% too narrow, by our tests."], "caution": "Some of these results are doubtful; see the notes after them.", "structure": {"cell": {"a": 3.294, "b": 5.771, "c": 5.372}, "sites": [["In", "2a", 0, 0.176, 0], ["Al", "2b", 0.5, 0.3394, 0.4984], ["N", "2a", 0, 0.1893, 0.5937], ["N", "2b", 0.5, 0.3659, 0.1484]], "relaxed_in": "r²SCAN", "starting_structure": "an ordered model of a disordered alloy, made by putting other elements into a structure from the Materials Project or the Crystallography Open Database and relaxing it with the learned potential PET-OMat"}, "values": {"host_band_gap_eV": 2.5, "stable_charges": [2, 1, 0, -1], "transition_levels": [{"charges": "+2/+1", "above_valence_band_eV": 0.66, "below_conduction_band_eV": 1.84}, {"charges": "+1/0", "above_valence_band_eV": 1.24, "below_conduction_band_eV": 1.26}, {"charges": "0/-1", "above_valence_band_eV": 2.05, "below_conduction_band_eV": 0.46}], "formation_energy_with_fermi_level_at_valence_band_top_eV": {"+2": -0.83, "+1": -0.17, "0": 1.07, "-1": 3.12}, "formation_energy_with_fermi_level_in_mid_gap_eV": 1.07, "growth_for_these_energies": {"chemical_potentials_from_elements_at_0_K_eV": {"Mn": -0.97, "In": 0.0}, "in_equilibrium_with": ["the phases into which the crystal would decompose, in its place", "elemental In", "solid AlN from the Materials Project", "solid MnN from the Materials Project"]}, "unpaired_electrons": {"+2": 2, "+1": 3, "0": 4, "-1": 5}, "capture_of_a_carrier": {"charge_before": 1, "captures": "electron", "zero_phonon_line_eV": 1.27, "relaxation_energy_eV": null, "mean_phonon_energy_meV": null, "huang_rhys_factor": null, "classical_barrier_to_nonradiative_capture_eV": null, "emission_peak_if_radiative_eV": null, "emission_width_at_300_K_eV": null}}, "ground_state": {"method": "r²SCAN", "program": "our DFT code", "energy_above_hull_meV_per_atom": 39, "magnetic_order": "none"}, "notes_on_the_results": {"notes": ["Aligned by the mean electrostatic potential, HSE06's valence-band top lies 0.58 eV below r²SCAN's, and its conduction-band bottom 0.13 eV above r²SCAN's, whose gap is 1.80 eV with the supercell's settings. Unless it is said below, a deep level stays put while those edges move, so its depth changes by that edge's shift.", "At a charge of +2, with two unpaired electrons and 88% of the atoms' spin on one Mn, it has 4 N at 1.83 to 1.86 Å, where In had 4 N at 2.13 to 2.18 Å. At a charge of +1, with three unpaired electrons and 92% of the atoms' spin on one Mn, it has 4 N at 1.91 to 1.96 Å, where In had 4 N at 2.13 to 2.18 Å. At a charge of 0, with four unpaired electrons and 92% of the atoms' spin on one Mn, it has 4 N at 1.95 to 2.11 Å, where In had 4 N at 2.13 to 2.18 Å. At a charge of −1, with five unpaired electrons and 95% of the atoms' spin on one Mn, it has 4 N at 2.10 to 2.16 Å, where In had 4 N at 2.13 to 2.18 Å.", "By these energies the crystal can't form from N₂ at 1000 K and 1 bar (−1.03 eV for N), so, of the growths that its competing phases allow, the one that needs the least of that gas is taken, whether or not it is the best. These energies put the crystal 39 meV per atom above its competing phases of other formulas, so it is taken as level with them, which narrows the chemical potentials' range or fixes them.", "At a charge of +1 the defect can capture an electron from the conduction-band bottom, which frees 1.27 eV. The energy that the atoms then give to phonons is too sensitive to the small forces that were left on the initial structure, so it isn't given, and nor is what follows from it. Any error in HSE06's gap passes into these energies. Transitions within Mn's own d or f shells weren't calculated.", "With the Fermi level at the valence-band top, the formation energy is 0.75 eV at a charge of +4. By these runs that charge is never stable, and in a larger cell the defect may not keep it.", "Elemental Mn is taken as antiferromagnetic, body-centred cubic δ-Mn. That came out below α-Mn, the real form at room temperature, in the collinear magnetic orders that we calculated. With the Fermi level less than 0.41 eV above the valence-band top its energy is below zero, so it would form until it had pushed the Fermi level back.", "Only the nearest neighbours are listed, so longer bonds may be left out. HSE06 often makes so wide a gap too narrow, by a few tenths of an eV or, in the widest, by over 2 eV, so levels may lie further from one edge or both than is given, and one just inside the true gap may be missed. The edges' error also passes into the formation energies of charged states, and of those with a shallow or localised carrier.", "The remaining notes are on the crystal's structure and ground state.", "Another structure of this formula, one from the Materials Project in space group Pna2_1, lies 26 meV per atom below the crystal."]}, "run_times": {"this_property": ["Our DFT code, r²SCAN single point (8 atoms, 90 k-points): 6 s on 4 vCPUs (AMD EPYC).", "Our DFT code, HSE06 single point with band energies (8 atoms, 108 k-points, bands at 2 k-points): 31 s on 16 vCPUs (AMD EPYC).", "Our DFT code, r²SCAN single point with band energies (8 atoms, 250 k-points, bands at 4 k-points): 8 s on 4 vCPUs (AMD EPYC).", "Our DFT code, r²SCAN DFPT Γ-point phonons, permittivity and Born charges with their ground state (8 atoms, 144 k-points, further k-points of its own for the field's response): 22 s on 16 vCPUs (AMD EPYC).", "pydefect, finite-size charge corrections, 37 runs: 2 to 3 s each on 4 vCPUs (AMD EPYC), summing to 86 s.", "Its runs, timed or not, include those on the perfect crystal, and any on an element, but not those behind its hull of competing phases."]}}